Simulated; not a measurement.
{"formula": "B4C", "space_group": "R-3m", "property": "the electronic and static permittivities, Born charges and optical vibrations at Γ", "method": {"name": "the dielectric response, starting from the crystal as relaxed in PBE+D3", "program": "our DFT code", "run_in": "PBE+D3", "as_run": ["Our DFT code calculated the response to a field and the vibrations at Γ by perturbation theory in PBE+D3, for the relaxed crystal."], "by_quantity": ["birefringence: PBE+D3, of the electrons alone, at long wavelengths; in size", "refractive index: PBE+D3, of the electrons alone, at long wavelengths"], "in_general": "Perturbation theory gives the electronic permittivity and, except in most magnets, the Born charges. Where it can't take the ground state's functional, another stands in. Harmonic vibrations give the ions' part. Against measurements, r²SCAN's electronic permittivity was typically 5% off (HSE06's 2%), at worst 31% high or 66% low, and the top frequency 3%. Across 120 crystals, r²SCAN's static permittivity was typically 4% off below 20, and 21% above. Our DFT code gives the electrons' response and force constants. A repeat uses VASP. Our own scripts take slopes where runs give only forces or Berry phases, impose symmetry and sum rules, find the modes, and apply Gonze and Lee's formulas.", "caveats": ["This is the ideal B₁₂(CCC) structure that was first published. Real boron carbide has mostly B₁₁C icosahedra and C–B–C chains, and a model of that is calculated apart."]}, "notes": ["Our DFT code calculated the response to a field and the vibrations at Γ by perturbation theory in PBE+D3, for the relaxed crystal."], "structure": {"cell": {"a": 5.609, "c": 12.034}, "sites": [["B", "18h", 0.1079, 0.8921, 0.386], ["B", "18h", 0.1657, 0.8343, 0.1406], ["C", "3a", 0, 0, 0], ["C", "6c", 0, 0, 0.1105]], "relaxed_in": "PBE+D3", "starting_structure": "a calculated one from the Materials Project"}, "values": {"electronic_permittivity": 8.28, "static_permittivity": 9.2, "refractive_index": 2.877, "birefringence": 0.292, "lowest_optical_vibration_at_Γ_in_cm⁻¹": 427, "highest_vibration_at_Γ_without_the_longitudinal_shift_in_cm⁻¹": 1719, "highest_vibration_at_Γ_with_the_longitudinal_shift_in_cm⁻¹": 1772}, "notes_on_the_results": {"notes": ["Electronic permittivity ε∞, with the ions held: 7.71 in the plane of a and b and 9.42 along c, with a mean of 8.28. Well below the gap and above the vibrations, the mean gives a refractive index of 2.877, and the birefringence is 0.292, with the higher index for a field along c.", "Born charges in e, as means over directions: B1 −0.08 (principal values −0.28, −0.19 and +0.25), B2 +0.26 (principal values −0.36, −0.11 and +1.24), C1 +2.98 (principal values +1.37, +1.37 and +6.20), C2 −2.03 (principal values −2.64, −1.72 and −1.72).", "Static permittivity, with the ions free and the cell held: 8.33 in the plane of a and b and 10.9 along c, with a mean of 9.20. Of the 0.92 that the ions add to the mean, 0.21 comes from the vibration at 864 cm⁻¹ (kinetic energy 97% B), 0.19 from that at 1719 cm⁻¹ (98% C) and 0.17 from that at 1011 cm⁻¹ (85% B and 15% C). The polar vibrations' mean frequency, weighted by what each adds and taken over inverse squares, is 754 cm⁻¹.", "Optical vibrations at Γ, without the longitudinal shift, run from 427 to 1719 cm⁻¹, and number 42. The lowest one's kinetic energy is 72% C and 28% B, and the highest one's 98% C. With the field that a long polar wave brings, the highest frequency in any direction is 1772 cm⁻¹."]}, "run_times": {"this_calculation": ["Our DFT code, PBE+D3 DFPT Γ-point phonons, permittivity and Born charges with their ground state (15 atoms, 175 k-points, 288-point k-mesh for the field's response in a reduced basis): 66 s on 16 vCPUs (AMD EPYC)."]}}